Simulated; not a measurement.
{"formula": "SrRuZn3", "space_group": "C2/m", "property": "Mössbauer parameters", "of": {"nucleus": "99Ru"}, "method": {"name": "r²SCAN", "program": "dft", "known_error": "In our tests its isomer shifts missed 11 measured ones by 0.06 mm/s on average, of a range of 1.9."}, "notes": ["The parameters are for atoms at rest. Velocities are for the γ ray of 89.4 keV. The coupling is eQVzz, for the excited level's tabulated quadrupole moment Q of +231 mb (Stone, IAEA, INDC(NDS)-0833, 2021).", "The isomer shift is against Ru metal, from the density at the nucleus by a straight line that is fitted to the measured shifts of 11 sites. Four of those are complex ions, which we calculated in salts of our own choice. We haven't compared this nucleus's calculated couplings with measured ones.", "Where the asymmetry is near 1, the signs and Vzz's axis say little."], "values": {"sites": {"Ru": {"isomer_shift_mm_per_s": -0.39, "quadrupole_coupling_mm_per_s": 0.3, "Vzz_1e21_V_per_m2": 3.81, "asymmetry": 0.81, "Vzz_axis": "at 49° to its shortest bond (to Zn)"}}}, "structure": {"cell": {"a": 12.256, "b": 6.229, "c": 5.115, "beta": 93.2}, "sites": [["Sr", "4i", 0.1475, 0, 0.4981], ["Ru", "4i", 0.3935, 0, 0.1942], ["Zn", "4e", 0.25, 0.25, 0], ["Zn", "4g", 0, 0.1985, 0], ["Zn", "4i", 0.4008, 0, 0.6829]], "relaxed_in": "r²SCAN", "starting_structure": "a calculated one from the Alexandria database"}, "ground_state": {"method": "r²SCAN", "program": "dft", "energy_above_hull_meV_per_atom": 43, "magnetic_order": "none"}, "notes_on_the_results": {"notes": ["By Löwdin's projections, Ru's d orbitals hold 8.01 electrons, and dxy + dx²−y² − (dxz + dyz)/2 − dz² is +0.06, with z along the axis of Vzz. These counts move charge from anions to cations, so they compare only between sites with like neighbours, and to about 0.03 electron. A positive imbalance makes Vzz more positive, but uneven p orbitals, which aren't counted, often outweigh it."]}, "run_times": {"this_property": ["r²SCAN single point with electric field gradients, 2 runs (10 atoms): 21 s (1,008 k-points) and 39 s (2,160 k-points) on 16 vCPUs (AMD EPYC).", "r²SCAN single point (10 atoms, 448 k-points): 11 s on 16 vCPUs (AMD EPYC).", "Together these used 19 vCPU-minutes."]}}